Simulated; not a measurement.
{"formula": "Y2Ir4AlSi3", "space_group": "P-4m2", "property": "orbital make-up of the electronic states", "method": {"name": "r²SCAN, with Löwdin's projections of the states", "program": "our DFT code", "known_error": "In our tests on 61 crystals, our DFT code and VASP agreed within 0.05 eV on a centre and 1 point on a share nine times in ten, but another choice of orbitals often changes a share by 10 to 60% of itself, and typically moves a centre by 0.1 eV, or by 0.3 for an early metal's d and 0.7 for a metal's p."}, "notes": ["Our DFT code projects the states on free atoms' orbitals, made orthogonal by Löwdin's method, and our own script averages over energy, so counts and shares are approximate.", "A shell's centre is the mean energy of the middle 80% of its filled states, over all its element's atoms, and its marks are the means around their 10% and 90% points. Its count includes its share of the bonds, so a formally empty shell has one too.", "Energies are from the Fermi level, and states are counted down to −12 eV, or −17 for Y 4d, Al 3p and Si 3p. A shell may have gaps between its marks, so its centre is a mean and needn't be a level. Weight in a distant band can pull a mark far out, and the centre too.", "Densities of states are of both spins, and are converged to about 5%, except beside narrow peaks and in dips. Those at the Fermi level are averaged over about 0.1 eV, so beside a steep edge they take in its tail.", "The rest of the states lies in shells that aren't named, such as most elements' outer s, or in no orbital, as between the atoms. Most metals' empty p shells aren't projected on, so their neighbours' counts and shares take in part of that weight.", "The d shell of Y is wide enough to take in part of the neighbours' states, so its weight in the filled states and at the Fermi level can be too high.", "These states are calculated without spin–orbit coupling, which would split Ir 5d."], "values": {"filled_shells": {"Y 4d": {"electrons_per_atom": 2.0, "centre_eV": -3.0, "lower_mark_eV": -7.7, "upper_mark_eV": -0.3}, "Ir 5d": {"electrons_per_atom": 8.2, "centre_eV": -3.4, "lower_mark_eV": -5.8, "upper_mark_eV": -1.5}, "Al 3p": {"electrons_per_atom": 2.1, "centre_eV": -4.11, "lower_mark_eV": -9.0, "upper_mark_eV": -0.5}, "Si 3p": {"electrons_per_atom": 2.8, "centre_eV": -4.36, "lower_mark_eV": -6.7, "upper_mark_eV": -0.9}}, "states_at_the_fermi_level_per_eV_per_atom": 0.58, "mean_states_per_eV_per_atom_in_ranges_from_the_fermi_level": {"−1.5 to 0 eV": 0.43, "−0.3 to 0 eV": 0.6, "0 to 0.3 eV": 0.46, "0 to 1.5 eV": 0.42}, "shares_at_the_fermi_level_percent": {"Ir 5d": 31, "Y 4d": 28, "Si 3p": 21, "Al 3p": 9, "the rest": 11}, "states_at_the_fermi_level_per_eV_per_atom_of_its_element": {"Y 4d": 0.81, "Ir 5d": 0.45, "Al 3p": 0.51, "Si 3p": 0.42}}, "structure": {"cell": {"a": 4.091, "c": 10.034}, "sites": [["Y", "2g", 0, 0.5, 0.2489], ["Ir", "1a", 0, 0, 0], ["Ir", "1b", 0.5, 0.5, 0], ["Ir", "2g", 0, 0.5, 0.6371], ["Al", "1c", 0.5, 0.5, 0.5], ["Si", "1d", 0, 0, 0.5], ["Si", "2g", 0, 0.5, 0.872]], "relaxed_in": "r²SCAN", "starting_structure": "a calculated one from the Alexandria database"}, "ground_state": {"method": "r²SCAN", "program": "our DFT code", "energy_above_hull_meV_per_atom": 4, "magnetic_order": "none"}, "notes_on_the_results": {"notes": ["Within 1.5 eV of the Fermi level the density of states, per eV and atom and averaged over about 0.1 eV, is highest (0.63) at −0.15 eV. Within 1.5 eV of the Fermi level it is lowest (0.32) at +0.35 eV."]}, "run_times": {"this_property": ["Our DFT code, r²SCAN single point with density of states (10 atoms, 324 k-points, 1,792-point k-mesh for the density of states): 28 s on 16 vCPUs (AMD EPYC)."]}}